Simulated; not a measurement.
{"formula": "CaRh2O4", "space_group": "Fd-3m", "property": "Seebeck coefficient against doping and temperature", "of": {"carriers": "holes"}, "method": {"name": "Boltzmann equation at a constant relaxation time, on HSE06's bands with spin–orbit coupling, as our own script fitted them to its levels and r²SCAN's", "program": "The DFT code and BoltzTraP2 26.3.1", "known_error": "In our only tests with gaps over 1 eV in r²SCAN, on three oxides and TiCoSb, whose gaps reach 2.2 eV, it fell short of all 14 measured coefficients, typically by a third."}, "notes": ["BoltzTraP2 interpolated the bands from 62 k-points that symmetry leaves distinct, and misses further points near the edges by about 2 meV.", "Each mass is that of one parabolic band with as many holes and the same conductivity or Seebeck coefficient.", "While one sign of carrier conducts, the coefficient depends on how the relaxation time changes with energy, and not on its length. The second set of values has scattering in proportion to the density of states, which in doped crystals missed measurements by more, nearly always falling short, and sometimes had the wrong sign.", "Doping only moves the Fermi level in the static crystal's bands, which is crude at 10²¹ per cm³. Phonon drag and polarons are left out, and whether the crystal can be so doped or so heated isn't calculated.", "The remaining notes are on the crystal's structure and ground state.", "In our tests on compounds of Rh, Ir, Pd, Pt or Au with oxygen or a halogen, the gap in r²SCAN was typically 30 to 50% narrower than HSE06's, which may itself be too wide."], "caution": "Some of these results are doubtful; see the notes after them.", "structure": {"origin_choice": 2, "cell": {"a": 8.869}, "sites": [["Ca", "8a", 0.125, 0.125, 0.125], ["Rh", "16d", 0.5, 0.5, 0.5], ["O", "32e", 0.2691, 0.2691, 0.2691]], "relaxed_in": "r²SCAN", "starting_structure": "a calculated one from the Open Quantum Materials Database"}, "values": {"net_doping_per_cm3": [1e+18, 1e+19, 1e+20, 1e+21], "seebeck_coefficient_microvolt_per_K": {"300 K": [728, 530, 333, 147], "600 K": [799, 600, 402, 206], "900 K": [842, 644, 446, 249]}, "seebeck_coefficient_with_scattering_by_density_of_states_microvolt_per_K": {"300 K": [667, 469, 273, 95], "600 K": [759, 561, 363, 172], "900 K": [810, 611, 413, 219]}, "conductivity_over_relaxation_time_1e18_per_ohm_m_s": {"300 K": [0.0083, 0.083, 0.82, 7.1], "600 K": [0.0053, 0.053, 0.52, 4.7], "900 K": [0.0039, 0.039, 0.39, 3.6]}, "fermi_level_below_the_valence_band_top_eV": {"300 K": [-0.16, -0.1, -0.04, 0.03], "600 K": [-0.38, -0.26, -0.14, -0.02], "900 K": [-0.62, -0.44, -0.26, -0.08]}, "conductivity_mass_in_electron_masses": {"300 K": [3.4, 3.4, 3.4, 4.0], "600 K": [5.4, 5.4, 5.4, 6.0], "900 K": [7.2, 7.2, 7.3, 7.7]}, "seebeck_mass_in_electron_masses": {"300 K": [6.2, 6.2, 6.2, 5.9], "600 K": [5.3, 5.3, 5.3, 5.1], "900 K": [5.0, 5.0, 5.0, 4.8]}, "highest_power_factor_over_relaxation_time_1e10_W_per_m_K2_s": {"300 K": 16, "600 K": 20, "900 K": 23}, "doping_at_that_power_factor_per_cm3": {"300 K": 7e+20, "600 K": 1e+21, "900 K": 1e+21}, "seebeck_coefficient_at_that_power_factor_microvolt_per_K": {"300 K": 173, "600 K": 206, "900 K": 249}, "gap_of_these_bands_eV": 3.12}, "ground_state": {"method": "r²SCAN", "program": "dft", "energy_above_hull_meV_per_atom": 67, "magnetic_order": "none"}, "notes_on_the_results": {"notes": ["The bands are r²SCAN's, corrected by a fit to HSE06's own levels at 34 k-points. Near the edges the fit misses a point that is left out of it by about 2 meV, on average.", "The bands have a gap of 3.12 eV, against a gap of 1.61 eV in r²SCAN with spin–orbit coupling.", "Within 0.3 eV of their top, the valence bands have maxima at L (4 valleys), at X (3 valleys, 0.19 eV lower), at a point near k = (0.64, 0.64, 0) (12 valleys, 0.26 eV lower) and at a point near k = (0.81, 0, 0) (6 valleys, 0.26 eV lower). Here k is in the reciprocal axes of the conventional cell. Valleys with a barrier of under 15 meV between them count as one.", "The highest power factor is sought among the dopings of 10¹⁷ to 10²¹ per cm³ that give the coefficient the carriers' own sign, and leave the Fermi level within 0.5 eV of the gap. At 600 and 900 K it is still rising at one of those limits.", "The remaining notes are on the crystal's structure and ground state.", "The crystal lies 67 meV per atom above another structure of this formula, a measured one (COD 4000544) in space group Pnma."]}, "run_times": {"this_property": ["r²SCAN+SOC single point with band energies, 3 runs (14 atoms, 4×4×4 k-mesh): from 5 s (bands at 16 k-points) to 11 s (bands at 70 k-points) on 16 vCPUs (AMD EPYC), summing to 21 s.", "r²SCAN+SOC single point with band energies (14 atoms, 4×4×4 k-mesh, bands at 4 k-points): 10 s on 4 vCPUs (AMD EPYC).", "Gaussian-process model of a hybrid's correction to the bands, 3 runs: 1 to 2 s each on 4 vCPUs (AMD EPYC), summing to 4 s.", "HSE06+SOC single point with band energies, 2 runs (14 atoms, 3×3×3 k-mesh, light settings): 39 s (bands at 12 k-points) and 70 s (bands at 18 k-points) on 16 vCPUs.", "BoltzTraP2, band interpolation and Boltzmann transport (14 atoms, 18 bands, 62 irreducible k-points): 9 s on 4 vCPUs (AMD EPYC).", "BoltzTraP2, band interpolation and search for valleys (14 atoms, 18 bands, 62 irreducible k-points): 3 s on 4 vCPUs (AMD EPYC).", "Together these used 36 vCPU-minutes."]}}